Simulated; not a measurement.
{"material": "amorphous SiO₂/largely crystalline HfO₂ with an oxide layer of 50% Ca and 50% Sr", "family": "dipole layers between amorphous silica and largely crystalline hafnia", "design": {"dopant": "Sr", "codopant": "Ca", "share": 50}, "added_cations_1e14_per_cm2": {"Ca": 3.63, "Sr": 3.63}, "method": "Learned potentials made this structure. NEP89 quenched the two films, and PET-MAD relaxed them, and then, with every mass set to 25 u, melted the middle of the stack at 5000 K, held it at 3200 K for 4.5 ps, cooled it to 1400 K in 9 ps and then to 100 K, and relaxed it. r²SCAN at 500 eV (PAW, Γ point, dipole correction) then relaxed it for up to 12 steps, towards 0.12 eV/Å. Atoms tagged 0 stayed where the potentials put them, and those tagged 2 moved as one body. The undoped stacks' and crystalline oxides' values were calculated beforehand in the DFT code, with the same PAW files. A threshold shift is the vacuum step of a blank, which is the same stack with a layer of HfO₂, less this stack's.", "check_against_measurements": "This method missed its check: for six elements, differences between mean shifts were 0.32 V off, where 0.25 was allowed and predicting no change gives 0.44. That supports a large change's direction, and not its size. The other quantities are unchecked. No measured shift was compared for Ca. Measured with Sr alone, in other stacks: the most negative of five caps of unknown dose (Kirsch et al., Applied Physics Letters, 2008), whose shifts were 0.25 to 0.6 V in size (Sivasubramani et al., VLSI Symposium 2007).", "limits": "There is no silicon channel, gate metal or fixed charge, and the layer was put at the interface by hand. The potentials have no explicit long-range electrostatics. PET-MAD's energies favour large dipoles more than r²SCAN's do, so it probably exaggerates differences between layers. The slab's free faces can set its gap. The melt's height is fixed by an assumed volume for each oxide, which the added thickness mostly repeats.", "note": "This is one small glass. Its step scatters from glass to glass by 0.6 to 1.2 V, depending on the layer, so only the mean of many is a prediction. A state's shares are as the DFT code divides it among the atoms, and another division would give other shares.", "zero_of_the_shifts": "The blank only adds HfO₂ to HfO₂, which should shift nothing, yet its vacuum step lies 0.26 ± 0.05 V from that of the stack with no layer, for an unknown cause. So the zero of these shifts is unsure by about that much, and those from the blank were mostly more negative than the measured ones.", "threshold_shift_of_all_cells_V": {"mean": -1.178, "standard_error": 0.075, "cells": 127, "mean_from_the_stack_with_no_layer": -0.917}, "r2SCAN": {"vacuum_step_hafnia_less_silica_eV": -0.439, "slab_gap_eV": 4.336, "highest_filled_state_shares": {"O": 0.91, "Si": 0.0, "Hf": 0.06, "Ca": 0.03, "Sr": 0.0}, "lowest_empty_state_shares": {"O": 0.59, "Si": 0.1, "Hf": 0.06, "Ca": 0.18, "Sr": 0.08}, "threshold_shift_V": -1.184, "largest_force_left_eV_per_angstrom": 0.103, "dopants": {"Ca": {"effective_coordination_number": 4.18, "oxygen_bond_angstrom": 2.296, "share_of_its_oxygens_on_Si": 0.56, "share_of_its_oxygens_on_Hf": 0.67}, "Sr": {"effective_coordination_number": 5.81, "oxygen_bond_angstrom": 2.592, "share_of_its_oxygens_on_Si": 0.45, "share_of_its_oxygens_on_Hf": 0.7}}, "Si_O_Si_bridges": 41, "oxygens_on_one_Si": 14, "O_O_bonds": 0}, "structure_from_the_learned_potentials": {"cell_angstrom": [10.5, 10.5, 28.0], "elements": "O Si O Si O O O Si Si Si Si O O O O O O O Si O O O O O O O O Si Si O O O Si Si Si Si O O O O O Si O Si Si O O Si O O O Si Si Si O O Si O O O O O O O O O O Si Si O O Si O O O O Hf O Hf O Hf O O O O O O O Hf O O O O Hf O Hf Hf Hf Hf Hf O O O O O O O O Hf Hf O O O O O O O O Hf Hf O O Hf O Hf O O Hf O Hf O Hf O O Hf O Hf O Hf Hf O Hf O O O O Ca O Sr O Sr Sr O O Ca O Sr O Ca Ca", "tags": "1110001101110111100011001101110100101100111100011110000000010000010000011221121111111212211212212211222212111121112221121222222221121121221211221111111111111111", "positions_angstrom": [[7.4, 3.256, 15.659], [3.816, 2.859, 13.003], [6.331, 2.582, 9.603], [8.991, 2.382, 6.214], [5.299, 9.043, 7.113], [9.316, 6.219, 5.128], [4.333, 3.87, 14.215], [7.788, 0.418, 11.446], [4.609, 7.704, 7.696], [1.933, 4.805, 11.304], [5.368, 1.976, 10.771], [8.258, 1.058, 12.834], [9.418, 9.768, 7.476], [1.711, 4.577, 18.178], [6.892, 5.719, 9.512], [0.375, 4.713, 11.749], [4.357, 5.114, 9.396], [3.86, 3.095, 8.002], [1.38, 1.75, 6.573], [6.755, 5.609, 5.121], [2.112, 3.534, 15.702], [4.77, 7.603, 9.327], [10.026, 8.776, 5.127], [5.055, 3.831, 5.862], [9.567, 7.075, 11.897], [8.421, 1.124, 10.076], [8.08, 2.36, 7.568], [5.417, 6.17, 10.001], [9.467, 5.466, 11.395], [2.558, 6.235, 11.708], [10.437, 7.407, 7.326], [3.823, 1.921, 10.292], [5.292, 5.45, 5.794], [2.692, 6.386, 6.145], [2.766, 1.038, 9.336], [8.342, 5.941, 8.754], [5.302, 6.29, 11.595], [9.521, 5.508, 9.737], [0.071, 2.704, 6.486], [8.96, 0.892, 5.51], [2.014, 4.324, 9.723], [3.391, 4.457, 15.471], [2.587, 3.602, 12.218], [9.816, 8.596, 11.324], [9.948, 10.167, 5.978], [8.339, 5.241, 7.313], [8.464, 3.611, 5.295], [7.432, 1.617, 8.857], [8.373, 9.371, 11.438], [0.545, 9.217, 12.153], [3.29, 1.434, 13.44], [4.161, 2.634, 6.479], [5.199, 0.071, 7.628], [8.218, 5.172, 5.694], [0.951, 0.298, 5.975], [2.693, 2.35, 5.808], [10.4, 7.28, 5.695], [2.547, 5.174, 7.238], [3.906, 0.121, 8.607], [10.339, 8.575, 9.757], [8.208, 7.57, 8.595], [5.4, 6.366, 7.161], [3.919, 6.022, 5.111], [6.625, 0.3, 8.336], [1.715, 1.569, 8.137], [1.923, 0.264, 10.436], [4.995, 1.237, 6.502], [9.597, 8.398, 8.326], [3.162, 4.442, 8.566], [3.12, 7.67, 7.039], [1.366, 6.71, 5.293], [9.002, 3.813, 15.488], [8.136, 2.516, 19.077], [1.803, 9.747, 22.885], [1.804, 6.249, 22.889], [8.79, 5.315, 14.922], [6.795, 2.681, 17.628], [1.801, 2.746, 22.885], [6.761, 9.745, 17.398], [10.042, 6.226, 19.002], [4.102, 1.04, 18.692], [5.492, 9.826, 19.227], [2.936, 2.698, 18.951], [5.232, 6.24, 19.208], [8.148, 9.795, 18.923], [4.208, 4.499, 20.876], [4.335, 4.509, 16.828], [9.457, 4.504, 20.874], [2.954, 7.998, 22.461], [2.938, 9.693, 18.801], [0.204, 8.234, 17.114], [9.461, 7.997, 20.876], [5.861, 6.535, 14.287], [2.95, 0.997, 22.458], [6.729, 1.0, 21.072], [3.61, 4.734, 18.802], [0.368, 9.747, 21.356], [5.618, 6.248, 21.36], [4.216, 8.069, 18.767], [9.382, 8.14, 18.611], [9.454, 1.003, 20.873], [1.483, 4.499, 21.071], [9.494, 9.751, 22.824], [9.492, 2.751, 22.825], [9.944, 3.89, 16.871], [9.496, 6.249, 22.831], [6.958, 9.967, 15.244], [2.35, 9.173, 15.79], [1.503, 9.872, 17.398], [9.266, 4.326, 18.781], [6.733, 4.5, 21.07], [8.099, 1.016, 17.013], [0.13, 2.69, 19.214], [5.193, 8.449, 17.042], [4.204, 0.998, 20.875], [7.055, 6.248, 22.888], [4.245, 9.75, 22.833], [5.506, 1.023, 17.178], [8.553, 0.742, 14.893], [8.2, 0.999, 22.457], [0.174, 9.749, 19.22], [4.245, 6.246, 22.829], [8.204, 7.998, 22.459], [1.488, 7.998, 21.069], [2.95, 4.496, 22.459], [7.052, 2.751, 22.886], [6.735, 7.997, 21.071], [5.614, 2.75, 21.359], [7.054, 9.747, 22.886], [9.371, 0.938, 18.739], [9.776, 9.793, 14.627], [5.616, 9.748, 21.36], [5.415, 2.772, 19.147], [3.459, 8.45, 13.144], [0.365, 2.749, 21.356], [7.499, 4.632, 17.982], [8.202, 4.499, 22.459], [1.479, 0.998, 21.069], [1.479, 2.683, 17.477], [0.367, 6.25, 21.36], [7.922, 7.964, 17.175], [4.151, 6.658, 13.271], [4.21, 8.004, 20.878], [4.242, 2.748, 22.828], [8.226, 4.759, 12.002], [2.783, 1.073, 17.067], [1.162, 8.46, 14.213], [6.144, 0.591, 11.262], [0.88, 1.377, 12.512], [9.639, 2.548, 14.655], [4.286, 10.307, 15.077], [6.225, 6.199, 16.778], [5.233, 2.91, 12.123], [0.237, 0.983, 17.212], [2.558, 8.655, 11.03], [2.955, 5.944, 14.906], [8.093, 7.794, 14.558], [2.885, 6.699, 18.302], [6.785, 4.479, 13.527], [1.163, 6.217, 16.95]]}, "structure_after_r2SCAN": {"cell_angstrom": [10.5, 10.5, 28.0], "elements": "O Si O Si O O O Si Si Si Si O O O O O O O Si O O O O O O O O Si Si O O O Si Si Si Si O O O O O Si O Si Si O O Si O O O Si Si Si O O Si O O O O O O O O O O Si Si O O Si O O O O Hf O Hf O Hf O O O O O O O Hf O O O O Hf O Hf Hf Hf Hf Hf O O O O O O O O Hf Hf O O O O O O O O Hf Hf O O Hf O Hf O O Hf O Hf O Hf O O Hf O Hf O Hf Hf O Hf O O O O Ca O Sr O Sr Sr O O Ca O Sr O Ca Ca", "tags": "1110001101110111100011001101110100101100111100011110000000010000010000011221121111111212211212212211222212111121112221121222222221121121221211221111111111111111", "positions_angstrom": [[7.548, 3.326, 15.295], [3.851, 2.997, 12.889], [6.32, 2.598, 9.542], [8.991, 2.382, 6.214], [5.299, 9.043, 7.113], [9.316, 6.219, 5.128], [4.359, 4.133, 13.99], [7.79, 0.484, 11.387], [4.609, 7.704, 7.696], [1.951, 4.896, 11.249], [5.37, 2.001, 10.72], [8.216, 1.244, 12.709], [9.418, 9.768, 7.476], [1.725, 4.734, 17.912], [6.898, 5.689, 9.472], [0.423, 4.898, 11.76], [4.366, 5.098, 9.383], [3.86, 3.095, 8.002], [1.38, 1.75, 6.573], [6.755, 5.609, 5.121], [2.124, 3.723, 15.416], [4.789, 7.586, 9.321], [10.026, 8.776, 5.127], [5.055, 3.831, 5.862], [9.364, 7.084, 11.818], [8.436, 1.129, 10.011], [8.08, 2.36, 7.568], [5.436, 6.145, 9.968], [9.464, 5.465, 11.335], [2.644, 6.311, 11.589], [10.437, 7.407, 7.326], [3.82, 1.939, 10.266], [5.292, 5.45, 5.794], [2.692, 6.386, 6.145], [2.758, 1.042, 9.342], [8.342, 5.941, 8.754], [5.402, 6.203, 11.562], [9.569, 5.536, 9.681], [0.071, 2.704, 6.486], [8.96, 0.892, 5.51], [1.984, 4.38, 9.681], [3.398, 4.656, 15.251], [2.593, 3.672, 12.117], [9.785, 8.586, 11.3], [9.948, 10.167, 5.978], [8.339, 5.241, 7.313], [8.464, 3.611, 5.295], [7.424, 1.623, 8.834], [8.386, 9.441, 11.467], [0.563, 9.076, 12.122], [3.361, 1.587, 13.391], [4.161, 2.634, 6.479], [5.199, 0.071, 7.628], [8.218, 5.172, 5.694], [0.951, 0.298, 5.975], [2.693, 2.35, 5.808], [10.4, 7.28, 5.695], [2.547, 5.174, 7.238], [3.906, 0.121, 8.607], [10.33, 8.591, 9.745], [8.208, 7.57, 8.595], [5.4, 6.366, 7.161], [3.919, 6.022, 5.111], [6.625, 0.3, 8.336], [1.715, 1.569, 8.137], [1.905, 0.292, 10.443], [4.995, 1.237, 6.502], [9.597, 8.398, 8.326], [3.162, 4.442, 8.566], [3.12, 7.67, 7.039], [1.366, 6.71, 5.293], [9.117, 3.971, 15.142], [8.148, 2.703, 18.773], [1.823, 9.92, 22.552], [1.824, 6.422, 22.556], [8.893, 5.47, 14.585], [6.819, 2.849, 17.314], [1.821, 2.919, 22.552], [6.775, 9.907, 17.132], [10.057, 6.4, 18.645], [4.119, 1.215, 18.364], [5.511, 10.0, 18.901], [2.956, 2.869, 18.654], [5.247, 6.421, 18.884], [8.182, 9.944, 18.631], [4.228, 4.672, 20.543], [4.373, 4.66, 16.57], [9.478, 4.678, 20.542], [2.974, 8.171, 22.128], [2.953, 9.868, 18.468], [0.231, 8.396, 16.705], [9.481, 8.17, 20.543], [5.917, 6.725, 14.13], [2.97, 1.17, 22.125], [6.749, 1.173, 20.739], [3.622, 4.895, 18.518], [0.388, 9.92, 21.023], [5.639, 6.422, 21.027], [4.203, 8.237, 18.446], [9.428, 8.313, 18.262], [9.474, 1.176, 20.54], [1.503, 4.672, 20.738], [9.514, 9.924, 22.491], [9.512, 2.924, 22.492], [10.005, 4.067, 16.56], [9.516, 6.422, 22.498], [7.034, 10.124, 14.984], [2.4, 9.424, 15.464], [1.525, 10.079, 17.068], [9.278, 4.487, 18.458], [6.753, 4.673, 20.737], [8.087, 1.18, 16.777], [0.142, 2.857, 18.888], [5.201, 8.622, 16.734], [4.224, 1.171, 20.542], [7.075, 6.421, 22.556], [4.265, 9.923, 22.5], [5.518, 1.19, 16.851], [8.595, 0.972, 14.711], [8.22, 1.172, 22.124], [0.209, 9.911, 18.863], [4.265, 6.419, 22.496], [8.224, 8.171, 22.127], [1.508, 8.171, 20.736], [2.97, 4.669, 22.126], [7.072, 2.924, 22.554], [6.755, 8.17, 20.738], [5.635, 2.923, 21.026], [7.074, 9.92, 22.553], [9.382, 1.109, 18.441], [9.887, 10.1, 14.391], [5.636, 9.921, 21.027], [5.44, 2.946, 18.817], [3.619, 8.584, 12.917], [0.385, 2.922, 21.023], [7.542, 4.78, 17.596], [8.222, 4.672, 22.126], [1.499, 1.171, 20.736], [1.486, 2.853, 17.182], [0.387, 6.423, 21.027], [7.943, 8.127, 16.872], [4.202, 6.785, 13.14], [4.23, 8.177, 20.545], [4.262, 2.921, 22.495], [8.283, 4.583, 11.817], [2.772, 1.264, 16.781], [1.078, 8.457, 14.205], [6.14, 0.613, 11.204], [0.911, 1.409, 12.72], [9.827, 2.706, 14.365], [4.431, 10.34, 14.736], [6.234, 6.39, 16.547], [5.268, 2.987, 12.024], [0.219, 1.165, 16.879], [2.522, 8.686, 10.935], [2.95, 6.16, 14.752], [8.091, 7.998, 14.272], [2.88, 6.871, 17.983], [6.777, 4.635, 13.291], [1.128, 6.321, 16.688]]}, "run_times": ["melt and quench of 2 cells with the learned potential PET-MAD, 64 runs (160 atoms): 1,929 to 5,325 s each on 4 vCPUs (AMD EPYC, Intel Xeon).", "r²SCAN relaxation, 127 runs (160 atoms): 106 to 887 s each on 16 vCPUs (AMD EPYC, Intel Xeon).", "HSE06 single point, 4 runs (160 atoms): 398 to 723 s each on 16 vCPUs (AMD EPYC, Intel Xeon)."]}